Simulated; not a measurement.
{"formula": "NiPt6Al2", "space_group": "Fmmm", "property": "magnetic moments under pressure", "method": {"name": "r²SCAN, from cells of slightly less and more volume with the shape and atoms relaxed, at 0 K", "program": "dft", "known_error": "In our tests of r²SCAN on three strongly magnetic metals, the net moment's fall with pressure was within 12% of the measured one in two of them, but three times too small in YFe₂, and in 29 crystals whose d ln m/d ln V was 1 or more, another meta-GGA found no magnetic order in half, and typically differed by a factor of two in the rest."}, "notes": ["The values leave out spin–orbit coupling.", "The remaining notes are on the crystal's structure and ground state.", "r²SCAN can give a metal moments that are too large, or that the real one lacks, and can choose the wrong order."], "structure": {"cell": {"a": 3.918, "b": 11.129, "c": 11.764}, "sites": [["Ni", "4a", 0, 0, 0], ["Pt", "8h", 0, 0.3413, 0], ["Pt", "16m", 0, 0.1526, 0.1682], ["Al", "8i", 0, 0, 0.3423]], "relaxed_in": "r²SCAN", "starting_structure": "a calculated one from the Alexandria database"}, "values": {"log_moment_slope_with_log_volume": 3.21, "hydrostatic_bulk_modulus_GPa": 232}, "ground_state": {"method": "r²SCAN", "program": "dft", "energy_above_hull_meV_per_atom": 5, "magnetic_order": "antiferromagnetic"}, "notes_on_the_results": {"notes": ["With 2% less and more volume (steps of 0.02 in ln V), and the shape and atoms relaxed, in the same magnetic order, the pressure changes by +4.88 and −4.40 GPa, which is a bulk modulus of 232 GPa. Each 1% of volume changes a by 0.31%, b by 0.37% and c by 0.32%.", "The integral of the spin density's size, which is 0.12 μB per atom, changes by −6.77% when squeezed and by +6.05% when stretched, so d ln m/d ln V is 3.21."]}, "run_times": {"this_property": ["r²SCAN relaxation in a fixed cell, 6 runs (18 atoms, 324 k-points, spin-polarised): from 59 s (1 step) to 2.1 min (2 steps) on 16 vCPUs (Intel Xeon), summing to 7.5 min."]}}